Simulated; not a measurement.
{"film": "amorphous In–Ga–Zn oxide (In:Ga:Zn = 1:1:4)", "defect": "one added H", "series": "Added H atoms in amorphous In–Ga–Zn oxide (In:Ga:Zn = 1:1:4), from site to site", "method": "Plane-wave PAW DFT in our DFT code, at the one k-point (¼, ¼, ¼) and at the film's own fixed lattice. r²SCAN found the structures, with the middle of a smooth cutoff at 330 eV in the searches and then at 540 eV. HSE06, DD-PBE0 and HISS are single points at those structures, at 510 eV. DD-PBE0 has 1/ε∞ = 0.272 of exact exchange, by the film's calculated ε∞, and HISS is a double range-separated hybrid. An even number of electrons was relaxed without spin, and then tested for a lower magnetic state in r²SCAN, but in the hybrids only at saddles with a narrow gap. \"HSE06, relaxed\" is no single point, but has each structure converged again in HSE06. At each charge DFT relaxed starting structures about the site, and for a full shell that stayed there a learned potential proposed more. The lowest form at the site was taken, which needn't be the lowest in the cell. Where hops were searched, it then settled, step by step, into any lower minimum that it reaches with its electrons kept, either over less than 0.2 eV or, if that minimum is no hop away, by a way no higher than its lowest hop. Values are for the settled form unless they say otherwise. H was searched throughout one sphere, of radius 3.5 Å about an O, so its forms lie at different places. At +1 it's a hydroxyl. At −1 it was searched as H⁻ on metal, and separately as a hydroxyl beside two electrons that metals trap within 4.2 Å of the H, and a level takes the lower of those in each method unless it says otherwise. That second search mostly began by drawing two metals together as the O between them made way. It had no learned potential, hops or settling, so how fast its form arises is unknown, and charge 0 wasn't started from it. A formation energy has the Fermi level at the conduction edge, counts O from ½O₂ and H from ½H₂ at rest, and has Kumagai and Oba's correction for a charge's images. A level (q/q′) is the Fermi level at which those charges tie. Levels are counted from the same method's conduction edge in the perfect cell, with its atoms at rest, so a negative one is in the gap and a positive one in the band. That edge is at Γ, from a 2×2×2 mesh. Electrons that spread over more than a quarter of the atoms are the band's, and give no value. Atoms' shares and charges, lengths and harmonic wavenumbers are r²SCAN's. A free energy adds the ideal gas and three modes for each atom that comes or goes, and no other change in the film's vibrations or edges. To see whether the glass itself had relaxed, each full shell's form was undone, with any missing O put back in the best of up to 25 holes. A form one hop away wasn't, and may include such a gain. It's the end of one of the lowest few hops, and others may end lower. In, Ga and Zn count as bonded to O within 2.65, 2.35 and 2.5 Å, and to H within 2.45, 2.2 and 2.25. A bond to O is broken or made if it passes that by 0.15 Å on both sides. Coordinates are in Å from the O, the vacant site, the H or the middle of two H.", "film's_making": "The film is modelled by 6 cubic, periodic and stoichiometric cells of 156 atoms, with no surface and no hydrogen of their own. A learned potential cooled each from a melt, at 10 K/ps from 1,900 to 700 K, at no pressure. 2 more of this film's cells were dropped for beginning to crystallise. r²SCAN relaxed the cells to zero pressure, though a cube keeps a shear stress of about 1 GPa, and aged them: it put a vacancy (neutral, and +2) or a proton at each O, or a hydride beside each metal atom, relaxed, undid that and relaxed again, and kept any form that was over 0.04 eV lower with no O–O or metal–metal bond. A wider search can still find lower ones. A sputtered or ALD film isn't made so, and its structure may differ.", "known_errors": "At 34 sites r²SCAN's search was repeated with twice the effort and another seed. Of their 60 forms, 49 kept their energy within 0.05 eV. Seven came out lower, by up to 0.4 eV (about 30% of r²SCAN's gap), and four higher, by up to 0.75. Forms in five compositions were relaxed again in cells eight times as large, in r²SCAN at the lower cutoff and with no new search. Some bare vacancies then gave their electrons to the band, and fell by 0.4 to 1.5 eV (30% of r²SCAN's gap or more), so the small cell can hold forms that a film wouldn't. They were all three neutral ones whose filled level lay within 0.3 eV of the conduction edge, three of 13 from there to 0.7, and seven of nine at +1 within 0.6, but none of 13 deeper forms. With electrons kept at the defect, 39 levels moved by 0.05 eV (root mean square; 4% of that gap), and 81 formation energies by 0.06, but 20 others, in which more than five atoms move over 0.5 Å, by 0.18 (15%). At the same structures, 16 r²SCAN levels differed in VASP by 0.04 eV, and 40 formation energies by 0.07 (root mean squares; 3 and 5% of the gap). From each method's conduction edge, 29 levels lay on average 0.57 eV higher in r²SCAN than in the RPA with G₀W₀'s edge, and 0.40 higher in HSE06 (19 and 14% of G₀W₀'s gap). DD-PBE0's and HISS's differed from the RPA's by 2 and 5% of it (root mean squares), though their gaps are 17% wider. Those tests were made before the hydroxyl was searched at −1. With about twice the starts its energy stayed within 0.05 eV at 17 of 24 sites, fell at six, by up to 0.3 eV (about 25% of r²SCAN's gap), and rose at one, by 0.4. A site then also starts from the whole cell's other minima, which lowered about one in eight, by a median of 0.3 eV and up to 1.2. Others may be missed by as much. In cells eight times as large, 20 forms with two electrons trapped beside one H were relaxed again too. Five of the nine whose filled level lay over r²SCAN's conduction edge or within 0.3 eV of it gave them to the band, but none of 11 deeper ones. With their electrons kept, their levels moved by 0.05 eV (root mean square; 3% of r²SCAN's gap). With the hydroxyl, 13 r²SCAN levels differed in VASP by 0.02 eV (2% of the gap), and 11 lay on average 0.57 eV over the RPA's, HSE06's 0.36 over, DD-PBE0's 0.04 under and HISS's 0.06 over (19, 12, 1 and 2% of G₀W₀'s gap). The correction for images puts its whole charge at the H, which by a model of two point charges lowers its level by about 0.02 eV.", "lab_check": "We found no measured thermodynamic level or formation energy of this defect in an amorphous film, so those and their trends with composition are unchecked. r²SCAN and HSE06 make H a shallow donor in crystalline ZnO, In₂O₃ and β-Ga₂O₃, as H or muonium is observed to be, while DD-PBE0 and HISS put its (+1/−1) level 0.3 eV under β-Ga₂O₃'s conduction edge. In dense amorphous InGaZnO₄ each method makes the lowest H⁺ stabler than the lowest H⁻ up to the conduction edge, in all eight cells, and in HSE06 no neutral atom was stable at any of 58 sites, as measured carriers and muons imply. A hydroxyl beside two trapped electrons, which was searched after that check, is stabler than the cell's lowest H⁺ at the edge in one of them in DD-PBE0 and HISS, and in none in r²SCAN or HSE06. With no bar set, H⁻'s filled level there (at the 50 or so sites where it stood out from the valence band) was on average 27% shallower in HSE06 than a measured state that grows with H but may be OH's, and 3 to 6% deeper in HISS and DD-PBE0. Five of hydrogen's harmonic wavenumbers in crystalline ZnO and In₂O₃ were 5.3% from measured ones in r²SCAN (root mean square, with the stretches' anharmonicity taken out), which just misses our bar of 5%. HSE06's gap of amorphous InGaZnO₄ is 21% under measured ones, and DD-PBE0's and HISS's are 8 to 9% over.", "cell": {"atoms": "In12 Ga12 Zn48 O84", "side_Å": 12.55, "film's_density_g/cm³": 5.7}, "site": "cell 5, site 79, an O that was chosen at random, apart from its cell's others", "cell's_gap_eV": {"r²SCAN": 1.16, "HSE06": 2.33, "DD-PBE0": 3.24, "HISS": 3.21, "HSE06, relaxed": 2.36}, "calculated_static_permittivity_in_the_correction": 12.2, "charges": [{"charge": "+1", "starting_structures": "52, of which 11 went to another place or bonding", "hydrogen_is": "a hydroxyl", "hydrogen": [{"nearest_O_Å": 0.982, "next_O_Å": 1.81, "between_those_O_Å": 2.74, "nearest_O's_metals": "Zn at 1.99 Å (4 O), In at 2.17 Å (6 O), Ga at 2.27 Å (5 O)", "Bader_charge_e": 0.61}], "from_the_chosen_site_Å": 3.21, "film's_change": {"furthest_move": "O by 0.59 Å", "move_over_0.5_Å": "1 O and 1 Ga", "bonds_broken": "1 Zn–O", "bonds_made": "1 Ga–O"}, "atoms_within_3.5_Å_xyz": "H 0.00 0.00 0.00; O -0.20 -0.95 -0.13; O 0.51 1.48 0.91; Zn 0.28 -1.60 1.69; Ga -0.94 2.38 0.13; O 1.66 0.08 -2.06; Ga 0.87 -1.56 -2.04; In -2.06 -1.77 -0.90; Zn 2.14 1.90 0.00; O -0.95 2.17 -1.71; O -0.73 -0.23 2.94; Zn 0.81 1.06 2.82; Zn -2.45 0.10 2.06; O -2.54 1.85 0.99; O 2.19 -1.86 1.66; O -0.83 -1.89 -2.68; O -3.06 0.08 -1.62; In 0.66 1.66 -2.97", "H's_wavenumbers_cm⁻¹": [3390, 937, 877], "formation_energy_eV": {"r²SCAN": -1.03, "HSE06": -0.81, "DD-PBE0": -0.42, "HISS": -0.42, "HSE06, relaxed": -0.78}, "of_which_the_images'_correction_in_r²SCAN_eV": 0.12, "to_add_for_a_free_energy_eV": {"for its H, against 0.05 bar of H₂": {"100 °C": 0.44}}}, {"charge": "0", "searched_without": "any start from the hydroxyl beside trapped electrons, which with one electron may be a form too, and the lowest", "starting_structures": "2, of which 1 gave electrons to the conduction band", "hydrogen_is": "H on metal", "hydrogen": [{"nearest_O_Å": 2.257, "its_metals": "Zn at 1.76 Å (4 O), Zn at 1.88 Å (5 O)", "Bader_charge_e": -0.19}], "from_the_chosen_site_Å": 1.95, "film's_change": {"furthest_move": "O by 0.35 Å"}, "formation_energy_eV": {"r²SCAN": 1.95, "HSE06": 2.3, "DD-PBE0": 2.32, "HISS": 2.48, "HSE06, relaxed": 2.25}}, {"charge": "−1", "searched_as": "H⁻ on metal", "starting_structures": "45, of which 6 went to another place or bonding and 6 gave electrons to the conduction band", "hydrogen_is": "H on metal", "hydrogen": [{"nearest_O_Å": 2.542, "its_metals": "Zn at 1.64 Å (3 O), Zn at 1.78 Å (5 O)", "Bader_charge_e": -0.44}], "from_the_chosen_site_Å": 1.85, "film's_change": {"furthest_move": "O by 0.91 Å", "move_over_0.5_Å": "1 O", "bonds_broken": "1 Zn–O", "bonds_made": "2 Zn–O"}, "atoms_within_3.5_Å_xyz": "H 0.00 0.00 0.00; Zn 0.25 1.20 1.09; Zn -0.71 -1.47 0.72; O -1.88 -1.22 -1.21; Zn -0.22 -1.30 -2.33; O -1.50 -0.31 2.22; O 0.63 2.64 -0.30; O 0.39 -2.58 -0.84; O 2.13 0.67 1.61; Zn 0.30 2.00 -2.15; O 1.22 -2.11 1.85; O 0.63 0.27 -3.04; Ga -2.69 0.39 -1.58; O -1.68 1.82 -2.08; Zn 2.01 -2.75 0.15; O -0.52 2.11 2.70", "H's_wavenumbers_cm⁻¹": [1540, 1015, 572], "highest_filled_Kohn–Sham_level_with_over_8%_on_H,_where_near_or_over_the_valence_edge_eV": {"r²SCAN": -0.59, "HSE06": -1.61, "DD-PBE0": -2.49, "HISS": -2.36, "HSE06, relaxed": -1.65}, "formation_energy_eV": {"r²SCAN": 1.43, "HSE06": 1.35, "DD-PBE0": 0.97, "HISS": 1.13, "HSE06, relaxed": 1.32}, "of_which_the_images'_correction_in_r²SCAN_eV": 0.09, "to_add_for_a_free_energy_eV": {"for its H, against 0.05 bar of H₂": {"100 °C": 0.31, "250 °C": 0.43}}}, {"charge": "−1", "searched_as": "a hydroxyl beside two trapped electrons", "starting_structures": "93, of which 47 gave electrons to the conduction band, 10 went to another place or bonding and 2 trapped their charge elsewhere in the film. The structure given was relaxed from a minimum of another search in this cell", "hydrogen_is": "a hydroxyl", "hydrogen": [{"nearest_O_Å": 0.977, "next_O_Å": 2.19, "between_those_O_Å": 3.16, "nearest_O's_metals": "Ga at 1.95 Å (4 O), Zn at 2.07 Å (4 O), Zn at 2.20 Å (4 O)", "Bader_charge_e": 0.56}], "trapped_electrons": {"of_the_highest_filled_level": "In with 3 O has 29% (and gains 0.82 e)"}, "from_the_chosen_site_Å": 2.26, "film's_change": {"furthest_move": "In by 3.30 Å", "move_over_0.5_Å": "1 In, 4 O and 2 Zn", "bonds_broken": "4 In–O and 2 Zn–O", "bonds_made": "2 In–O, 1 Ga–O and 1 Zn–O"}, "atoms_within_3.5_Å_xyz": "H 0.00 0.00 0.00; O 0.74 -0.57 0.28; Zn -1.69 -0.25 -1.34; O -1.72 1.33 -0.25; Ga 1.79 0.93 0.92; Zn -0.45 -2.08 1.07; O 1.34 2.03 -0.44; Zn 1.52 -1.28 -1.65; O -2.05 -1.57 0.08; O -0.20 -1.14 -2.46; Zn -0.47 2.79 -0.52; O 0.97 1.39 2.49; Zn -0.94 1.93 2.23; O -1.87 0.23 2.80; Zn -3.05 -0.57 1.45; O 0.17 -3.47 -0.12", "H's_wavenumbers_cm⁻¹": [3503, 1092, 748], "trapped_electrons'_Kohn–Sham_level_eV": {"r²SCAN": -0.11, "HSE06": -0.66, "DD-PBE0": -1.45, "HISS": -1.05, "HSE06, relaxed": -0.73}, "formation_energy_eV": {"r²SCAN": 1.13, "HSE06": 0.96, "DD-PBE0": 0.63, "HISS": 0.98, "HSE06, relaxed": 0.93}, "relaxed_at_+1,_in_r²SCAN_at_the_lower_cutoff": {"over_the_form_given_at_+1_eV": 0.98, "film's_furthest_atom_from_its_first_place_Å": 3.22}}], "level_(+1/−1)_from_the_conduction_edge_eV": {"r²SCAN": 1.08, "HSE06": 0.88, "DD-PBE0": 0.52, "HISS": 0.7, "HSE06, relaxed": 0.85}, "that_level_with_each_form_at_−1_eV": {"searched as H⁻ on metal": {"r²SCAN": 1.23, "HSE06": 1.08, "DD-PBE0": 0.69, "HISS": 0.78, "HSE06, relaxed": 1.05}, "searched as a hydroxyl beside two trapped electrons": {"r²SCAN": 1.08, "HSE06": 0.88, "DD-PBE0": 0.52, "HISS": 0.7, "HSE06, relaxed": 0.85}}, "stable_charge_at_the_conduction_edge,_before_any_hop": {"r²SCAN": "+1", "HSE06": "+1", "DD-PBE0": "+1", "HISS": "+1", "HSE06, relaxed": "+1"}, "those_methods_agree_on_it": true, "notes": ["In the second form at −1, in r²SCAN, the highest filled level lies over the conduction edge or within 0.3 eV of it, so in a larger cell the band may take its electrons.", "In the second form at −1, the film doesn't go back once the defect is undone, but in r²SCAN stays 0.14 eV over where it began."], "note_on_the_runs": "A run of rough relaxations has up to four, with the time of all and the steps of the longest.", "run_times": ["rough r²SCAN relaxations of a search, in our DFT code, 31 runs (156 to 157 atoms): 44 to 506 s each on 8 vCPUs (AMD EPYC, Intel Xeon).", "relaxations with a learned potential, and not DFT, 2 runs (157 atoms): 5 s each on one shared H100.", "r²SCAN relaxation and single point, in our DFT code, 5 runs (156 to 157 atoms): 163 to 572 s each on 8 vCPUs (AMD EPYC, Intel Xeon).", "single points in HSE06, DD-PBE0, HISS, with the search for lower states, in our DFT code, 4 runs (156 to 157 atoms): 36 to 104 s each on one H200.", "HSE06 relaxation and single point, in our DFT code, 4 runs (156 to 157 atoms): 18 to 42 s each on one H200.", "r²SCAN force constants by finite differences, in our DFT code, 3 runs (157 atoms): 233 to 443 s each on 8 vCPUs (AMD EPYC, Intel Xeon).", "the molecule H₂ in each method, in our DFT code (2 atoms): 51 s on one H200.", "rough r²SCAN relaxations of a search, in our DFT code, 27 runs (156 to 157 atoms): 87 to 2,335 s each on 4 vCPUs (AMD EPYC, Intel Xeon).", "single points in HSE06, DD-PBE0, HISS, with the search for lower states, in our DFT code (157 atoms): 51 s on one H100.", "HSE06 relaxation and single point, in our DFT code (157 atoms): 39 s on one H100.", "r²SCAN relaxation and single point, in our DFT code (156 atoms): 14 s on one H200.", "single points in r²SCAN, HSE06, DD-PBE0, HISS, with the search for lower states, in our DFT code (156 atoms): 105 s on one H200.", "single points in HSE06, with the search for lower states, in our DFT code (156 atoms): 33 s on one H200."]}